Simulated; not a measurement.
{"formula": "Zn3Te2Se", "space_group": "Cc", "property": "point defect", "of": {"defect": "Te vacancy", "site": ["Te", "4a", 0.3854, 0.253, 0.6371]}, "method": {"name": "HSE06 supercell at one k-point, with the atoms held where r²SCAN+rVV10 left them after a search in PBEsol, and corrected for its size", "program": "VASP 6.6.1, with our DFT code for the band gap and the permittivities, and pydefect 0.10.1 for the correction", "known_error": "Seven anion vacancies' levels were 0.5 eV from measured ones on average."}, "notes": ["The remaining notes are on the crystal's structure and ground state.", "The gap in r²SCAN+rVV10 is typically 20 to 30% too narrow, by our tests.", "With spin–orbit coupling a gap in r²SCAN+rVV10 is usually too narrow, so it needn't be nearer the real one than the gap without."], "caution": "Some of these results are doubtful; see the notes after them.", "structure": {"cell": {"a": 7.269, "b": 12.589, "c": 7.265, "beta": 109.43}, "sites": [["Zn", "4a", 0, 0.0751, 0], ["Zn", "4a", 0.0044, 0.2396, 0.5187], ["Zn", "4a", 0.0268, 0.4165, 0.0199], ["Te", "4a", 0.3847, 0.0846, 0.1374], ["Te", "4a", 0.3854, 0.253, 0.6371], ["Se", "4a", 0.3853, 0.42, 0.1382]], "relaxed_in": "r²SCAN+rVV10", "starting_structure": "a calculated one from the Alexandria database"}, "values": {"host_band_gap_eV": 2.23, "stable_charges": [2, 0], "further_charges_may_be_stable": true, "transition_levels": [{"charges": "+2/0", "above_valence_band_eV": 1.01, "below_conduction_band_eV": 1.21}]}, "ground_state": {"method": "r²SCAN+rVV10", "program": "our DFT code", "energy_above_hull_meV_per_atom": 13, "magnetic_order": "none"}, "notes_on_the_results": {"notes": ["Charges from +2 to 0 were calculated, in a supercell of 48 atoms whose images lie 11.1 Å apart. There, at one mean-value k-point, away from Γ, VASP relaxed eight defect structures with PBEsol, and then, with r²SCAN+rVV10, the best at each charge that the defect held. A relaxation stops, often at its first step in the second functional, once it is predicted to gain under 4 meV more in the first or 8 meV in the second, and that gain is counted. One that runs out of steps may have up to 50 meV left. The size correction (after Kumagai and Oba) uses a static permittivity of 10.1 to 10.2 by axis. Of two sites it is on the one that is lowest at a charge of +2, by 0.01 eV in PBEsol. Its other charges were started only there, and on another site its levels may differ.", "VASP then ran HSE06 on three of the defect's structures and on the perfect cell, with the atoms held. Those are the states that were stable in r²SCAN or might become so, and the hybrid hasn't tested any other charge. The valence-band top is the perfect cell's highest level, moved by r²SCAN's step from its k-point to the true top, and the gap of 2.2 eV is HSE06's by our DFT code. These values leave out spin–orbit coupling, which narrows the ground state's gap by 0.21 eV.", "As the Fermi level rises through the gap, the defect's charge seems to go from +2 to 0. (+2/0) lies 1.01 eV above the valence-band top and 1.21 eV below the conduction-band bottom. It takes more than one electron at once (negative U), and there the charge +1 lies 0.51 eV higher. No negative state was found to be stable in the gap.", "Counting from the valence-band top, the study from r²SCAN+rVV10's energies, in the same gap, has (+2/0) at 0.89 eV.", "At a charge of +2, its 4 nearest Zn (at first 2.62 Å away) move about 0.55 Å outwards. At a charge of 0, its 4 nearest Zn (at first 2.62 Å away) move by up to 0.5 Å outwards and 0.8 Å inwards.", "No run was made at a negative charge, since the search stops where PBEsol shows no level of the defect's own for more electrons, so such a state isn't ruled out.", "The study in r²SCAN has these doubts, which the hybrid hasn't tested. With the Fermi level at the conduction-band bottom, Se on Te's site and a distant vacancy of Se together cost 1.3 eV less, so there this vacancy may turn into such a pair. A separate search, for the crystal's doping limits, found this defect lower, with a formation energy at the valence-band top of 4.18 eV at a charge of −1, 5.44 eV at −2 and 8.11 eV at −3, though perhaps on another site. So a stable charge or a level may be missing or wrong here."]}, "run_times": {"this_property": ["Our DFT code, r²SCAN single point, 2 runs (12 atoms): 22 s (5×5×5 k-mesh) and 29 s (36 k-points) on 4 vCPUs.", "Our DFT code, r²SCAN single point with band energies, 2 runs (12 atoms, 36 k-points): 11 s (bands at 83 k-points) and 11 s (bands at 19 k-points) on 16 vCPUs (AMD EPYC).", "Our DFT code, r²SCAN single point with band energies (12 atoms, 4×4×4 k-mesh, bands at 4 k-points): 25 s on 4 vCPUs (AMD EPYC).", "Our DFT code, HSE06 single point with band energies (12 atoms, 36 k-points, bands at 2 k-points): 2.5 min on 16 vCPUs (AMD EPYC).", "Our DFT code, r²SCAN DFPT Γ-point phonons, permittivity and Born charges with their ground state (12 atoms, 60 k-points, 5×5×5 k-mesh for the density and further k-points of its own for the field's response): 3.7 min on 16 vCPUs (AMD EPYC).", "pydefect, finite-size charge corrections, 9 runs: 2 to 3 s each on 4 vCPUs (AMD EPYC), summing to 19 s.", "Its runs, timed or not, include those on the perfect crystal, and the semilocal search for the defect's structures."]}}